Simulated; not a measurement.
{"title": "On amorphous SiO₂ with 4.1 F per nm², one Si atom takes 1 H in exchange for the surface's halide", "sort": "ligand exchange", "process": "A model of a step in thermal atomic layer etching. Materials and reagents are varied systematically, so this pair needn't be a known or workable etch.", "surface": "amorphous SiO₂ with 4.1 F per nm². The reacting atom is one of the top Si atoms, chosen for its bonds to F. It starts with 3 O and 1 F as neighbours, of which 1 F is terminal.", "notation": "Each energy is that of its equation's right side less the left, so it's negative where energy is released. What isn't in square brackets is a gas.", "series": [{"series": "On fluorides and fluorinated surfaces, a metal atom takes 1 H in exchange for the surface's halide", "what_changes": "the surface", "here": "amorphous SiO₂ with 4.1 F per nm²"}, {"series": "On amorphous SiO₂ with 4.1 F per nm², one Si atom takes 1 of an anionic ligand in exchange for the surface's halide", "what_changes": "the ligand", "here": "H"}], "method": {"slab": "The slab was cut from a glass that the learned potential PET-MAD-S 1.6 quenched from the melt, and that r²SCAN+rVV10 relaxed to zero stress. Its lower part is held, and the cut bonds there are capped with H or OH. That potential chose which silanols to condense, and annealed the top, and r²SCAN+rVV10 then chose among several forms. F took the place of every silanol's OH, and one Si bears two. A search with that potential then led to a lower form of its top, which DFT confirmed and relaxed. For this record DFT relaxed all but the 43 held atoms of the slab's 95 (Si₂₉H₆O₅₄F₆), in a periodic cell of 12.05 by 12.04 Å at 91° (1.45 nm²) that is 30 Å high.", "dft": "Plane-wave PAW DFT in our DFT code, with a cutoff of 570 eV (around which the plane waves fade out), the Γ point alone, Gaussian smearing of 0.02 eV and a dipole correction. Each gas is one molecule in a box, at the same cutoff. Structures were converged on r²SCAN+rVV10's own forces, to 0.03 eV/Å unless a doubt says otherwise, by our optimiser, in which a learned potential only chooses the next point. Each energy is then a single point with a search for lower electronic states, magnetic ones included. The values in HSE06-D3(BJ), rev-vdW-DF2, RPBE and ωB97M-V are such single points on r²SCAN+rVV10's structures, and not those methods' own minima or saddles. RPBE has no dispersion term, so can put a state that dispersion binds, as it does a large adsorbed molecule, far too high. VASP 6.6.1 repeated r²SCAN+rVV10's single points, with its own PAW datasets and a cutoff of 600 eV.", "search": "Each changed surface was searched with the potential PET-MAD-S 1.6, learned from r²SCAN without spin, with D3(BJ) added, in 144 relaxations from random starts, short hot dynamics, ligands placed anew and hops of anions. Only forms in which every ligand is whole and bonded to the reacting atom, and no other metal atom has moved by over 1.6 Å, were counted. Molecules' shapes and spins were searched with the learned potential OrbMol-v2. DFT relaxed the lowest one or few of each, and its own lowest is given. A lower form may exist."}, "known_errors": ["This sort missed our check against the temperatures at which chlorosilanes and TiCl₄ begin to etch fluoride powders, which tests only an order. Over 17 cases, the energy of an atom's whole removal from one flat face in r²SCAN+rVV10 put 28 of 38 like pairs (74%) in the measured order, where the mark was 75% and chance gives 50%. Those cases rest on seven slabs, and no other ligand or sort of surface was tested.", "A search with twice the effort and another seed led DFT to a form of one of the changed surfaces over 0.1 eV lower in 11 of 46 repeated cases (by up to 1.33 eV). Those repeats were made without any deeper search. On halides, slabs with 1.5 to 2.1 times the atoms changed 12 cases' energies by 0.076 eV on average (2.1% of their mean size), and by at most 0.22. VASP, on the same structures and where it found the same total moments, changed 26 cases' energies by 0.035 eV on average (1.3% of their mean size), and by at most 0.18. A finer k-mesh changed 24 cases' energies by 0.007 eV on average (0.2% of their mean size), and by at most 0.08.", "With two or more ligands on the atom, one search alone can miss a far lower form. ", "Molecules and crystals passed our check of the changes between like cases, against measured or tabulated enthalpies, which include the vibrations that these energies lack. r²SCAN+rVV10's mean errors, with their shares of the enthalpies' mean size, were 0.17 eV (5%) for 19 sublimations of halides, 0.10 eV (9%) for 13 gaseous dimers and adducts, 0.31 eV (33%) for 9 gas reactions that each exchange two to four F for Cl (half of it from InF₃ alone) and 0.33 eV (35%) for 4 reactions that form gaseous acetylacetonates. In the first two groups its values mostly lie above the enthalpies. On r²SCAN+rVV10's structures the four shares were 4, 8, 50 and 52% in HSE06-D3(BJ); 11, 10, 39 and 46% in rev-vdW-DF2; 43, 42, 41 and 53% in RPBE; 4, 5, 35 and 24% in ωB97M-V.", "Energies are electronic ones, extrapolated to no smearing, with no zero-point, thermal or entropy terms and no spin–orbit coupling. They hold for this slab and coverage, and the slab's size wasn't varied for this case.", "These are differences between minima. No barrier was calculated, nor any decomposition of the ligands, and each gas is the one written molecule, though some would condense or form larger ones."], "values": [{"quantity": "energy to take up the last ligand from its acid", "definition": "[the starting surface] + H₂ → [the surface with 1 H on its Si atom and 1 F fewer] + HF", "eV": {"r²SCAN+rVV10": 1.46, "HSE06-D3(BJ)": 1.27, "rev-vdW-DF2": 1.31, "RPBE": 1.17, "ωB97M-V": 1.35, "r²SCAN+rVV10 in VASP": 1.43}, "agreement": "The 4 methods with dispersion agree on the sign, and span 0.19 eV, or 13% of r²SCAN+rVV10's value. RPBE, without dispersion, has the same sign as r²SCAN+rVV10."}, {"quantity": "energy to take up the last ligand from another reagent", "definition": "[the starting surface] + SiH₄ → [the surface with 1 H on its Si atom and 1 F fewer] + SiH₃F", "eV": {"r²SCAN+rVV10": 0.3, "HSE06-D3(BJ)": 0.27, "rev-vdW-DF2": 0.21, "RPBE": 0.2, "ωB97M-V": 0.25, "r²SCAN+rVV10 in VASP": 0.29}, "agreement": "The 4 methods with dispersion agree on the sign, and span 0.09 eV, or 30% of r²SCAN+rVV10's value. RPBE, without dispersion, has the same sign as r²SCAN+rVV10."}], "states": {"about": "All of these are r²SCAN+rVV10's, unless a key names another method. An atom's number is its place in the cell, and a bonded neighbour is any atom within about 1.3 times the sum of the covalent radii. A slab's gap and edges are those of the whole thin slab at its k-points, surface states and underside included, so they aren't the material's own. The dipole is the whole cell's, and is positive where its positive end is on top. Numbers differ from state to state. Positions are those of the reacting atom, its ligands and their bonded neighbours, or of the atoms around a vacancy, with the vacuum along +z.", "each": [{"state": "the starting surface", "formula": "Si₂₉H₆O₅₄F₆", "bonded_neighbours_Å": {"Si75": "F90 1.56, O89 1.61, O80 1.61, O73 1.61"}, "bonds_that_tie_it_to_the_surface_Å": {"Si75": [1.61, 1.61, 1.61]}, "bader_charges_e": {"Si75": 3.37}, "gap_eV": {"r²SCAN+rVV10": 6.57, "HSE06-D3(BJ)": 7.71}, "band_edges_from_the_vacuum_eV": {"r²SCAN+rVV10": {"highest_filled": -9.01, "lowest_empty": -2.44}, "HSE06-D3(BJ)": {"highest_filled": -9.99, "lowest_empty": -2.28}}, "dipole_e_Å": -1.03, "positions_Å": "O73 2.73 8.65 15.10; Si75 1.74 7.45 15.52; O80 0.31 8.04 15.96; O89 1.54 6.39 14.32; F90 2.35 6.68 16.74"}, {"state": "the surface with 1 H on its Si atom and 1 F fewer", "formula": "Si₂₉H₇O₅₄F₅", "other_starts_relaxed_by_dft_lie_higher_by_eV": [0.15], "bonded_neighbours_Å": {"Si75": "H95 1.46, O89 1.62, O80 1.62, O73 1.63"}, "bonds_that_tie_it_to_the_surface_Å": {"Si75": [1.62, 1.62, 1.63]}, "ligands'_bonds_to_metal_atoms_Å": ["H: H95–Si75 1.46"], "rise_from_its_starting_place_Å": 0.03, "bader_charges_e": {"Si75": 3.24, "H95": -0.69}, "gap_eV": {"r²SCAN+rVV10": 6.58, "HSE06-D3(BJ)": 7.72}, "band_edges_from_the_vacuum_eV": {"r²SCAN+rVV10": {"highest_filled": -8.78, "lowest_empty": -2.2}, "HSE06-D3(BJ)": {"highest_filled": -9.75, "lowest_empty": -2.03}}, "dipole_e_Å": -0.85, "positions_Å": "O73 2.71 8.65 15.09; Si75 1.75 7.43 15.56; O80 0.30 8.03 15.96; O89 1.54 6.39 14.33; H95 2.33 6.72 16.70"}, {"state": "H₂", "formula": "H₂", "bonded_neighbours_Å": {"H1": "H2 0.74"}, "bader_charges_e": {"H1": 0.0, "H2": 0.0}}, {"state": "HF", "formula": "HF", "bonded_neighbours_Å": {"H1": "F2 0.92"}, "bader_charges_e": {"H1": 0.72, "F2": -0.72}}, {"state": "SiH₄", "formula": "SiH₄", "bonded_neighbours_Å": {"Si1": "H2 1.48, H4 1.48, H3 1.48, H5 1.48"}, "bader_charges_e": {"Si1": 2.77, "H5": -0.69}}, {"state": "SiH₃F", "formula": "SiH₃F", "bonded_neighbours_Å": {"Si1": "H3 1.48, H2 1.48, H4 1.48, F5 1.60"}, "bader_charges_e": {"Si1": 2.96, "H4": -0.7, "F5": -0.87}}]}, "notes_on_the_results": {"doubts": ["This is one patch of 1.5 nm² of one glass, whose sites differ from each other and from other patches'. It has strained small rings, and hollows about 5 Å deep. Its highest filled level lies at its back."]}, "run_times": ["r²SCAN+rVV10 relaxation in our DFT code, with the learned potential PET-MAD choosing the steps, 3 runs (95 atoms): 63 to 109 s each on 16 vCPUs (AMD EPYC, Intel Xeon).", "r²SCAN+rVV10 single point in our DFT code, with a search for lower electronic states, 3 runs (95 atoms): 70 to 86 s each on 16 vCPUs (AMD EPYC, Intel Xeon).", "search for low forms with the learned potential PET-MAD and D3(BJ) (95 atoms): 1,402 s on 32 vCPUs (Intel Xeon).", "rev-vdW-DF2 single point in our DFT code, with a search for lower electronic states, 2 runs (95 atoms): 42 to 52 s each on 16 vCPUs (AMD EPYC).", "RPBE single point in our DFT code, with a search for lower electronic states, 2 runs (95 atoms): 36 to 50 s each on 16 vCPUs (AMD EPYC, Intel Xeon).", "HSE06-D3(BJ) single point in our DFT code, with a search for lower electronic states (95 atoms): 13 s on one H200.", "ωB97M-V single point in our DFT code, with a search for lower electronic states (95 atoms): 22 s on one H200.", "search for low forms with the learned potential PET-MAD and D3(BJ) (95 atoms): 1,303 s on 16 vCPUs (AMD EPYC).", "HSE06-D3(BJ) single point in our DFT code, with a search for lower electronic states (95 atoms): 13 s on one H100.", "ωB97M-V single point in our DFT code, with a search for lower electronic states (95 atoms): 25 s on one H100.", "search for a molecule's low forms with the learned potential OrbMol-v2, 4 runs (2 to 5 atoms): 13 to 16 s each on 8 vCPUs (AMD EPYC).", "r²SCAN+rVV10 relaxation of a molecule in our DFT code, with the learned potential OrbMol-v2 choosing the steps, 4 runs (2 to 5 atoms): 10 to 37 s each on 16 vCPUs (AMD EPYC).", "r²SCAN+rVV10 single point of a molecule in our DFT code, with a search for lower electronic states, 4 runs (2 to 5 atoms): 32 to 86 s each on 8 vCPUs (AMD EPYC).", "rev-vdW-DF2 single point of a molecule in our DFT code, with a search for lower electronic states, 4 runs (2 to 5 atoms): 16 to 39 s each on 8 vCPUs (AMD EPYC).", "RPBE single point of a molecule in our DFT code, with a search for lower electronic states, 4 runs (2 to 5 atoms): 8 to 12 s each on 8 vCPUs (AMD EPYC).", "HSE06-D3(BJ) single point of a molecule in our DFT code, with a search for lower electronic states, 4 runs (2 to 5 atoms): 19 to 42 s each on 8 vCPUs (AMD EPYC).", "ωB97M-V single point of a molecule in our DFT code, with a search for lower electronic states, 4 runs (2 to 5 atoms): 66 to 215 s each on 8 vCPUs (AMD EPYC)."]}